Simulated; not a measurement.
{"formula": "KNaBiCl6", "space_group": "P312", "property": "band gap", "method": {"name": "HSE06, without phonons or spin–orbit coupling, but for the values that name the coupling", "program": "dft", "known_error": "We have no test on such magnets, and in our tests on 44 magnetic insulators of 3d metals HSE06 missed the measured gap by 0.7 eV on average."}, "notes": ["Whether the gap is direct is judged in the zone of the magnetic cell, which is twice as large as the crystal's primitive cell and folds its bands.", "That is with the moments along c, and is only an estimate, since a magnet's band edges may be other states in the two methods.", "The remaining notes are on the crystal's structure and ground state.", "r²SCAN+rVV10 can choose the wrong magnetic order, or give one to a crystal that really has none."], "caution": "The crystal's structure or ground state is in some doubt; see the notes after the results.", "structure": {"cell": {"a": 6.975, "c": 6.508}, "sites": [["K", "1a", 0, 0, 0], ["Na", "1d", "1/3", "2/3", 0.5], ["Bi", "1f", "2/3", "1/3", 0.5], ["Cl", "6l", 0.3747, 0.0157, 0.2678]], "relaxed_in": "r²SCAN+rVV10", "starting_structure": "a calculated one from the Alexandria database"}, "values": {"band_gap_eV": 0.87, "gap_type": "indirect", "least_direct_gap_eV": 0.94, "band_gap_with_spin_orbit_eV": 0.87, "sizes_of_the_largest_moments_within_atomic_spheres_μB": {"Bi": 0.13, "Cl": 0.12}}, "ground_state": {"method": "r²SCAN+rVV10", "program": "dft", "energy_above_hull_meV_per_atom": 84, "band_gap_eV": 0.35, "band_gap_with_spin_orbit_eV": 0.35, "magnetic_order": "antiferromagnetic"}, "notes_on_the_results": {"notes": ["Spin–orbit coupling doesn't change the gap in r²SCAN+rVV10 on this structure, and so is taken not to change HSE06's.", "The coupling changes the ground state's gap by at most a third, and on average narrows its direct gaps by under a third of the least one, so the bands are taken not to be inverted by it.", "The remaining notes are on the crystal's structure and ground state.", "Each spin is spread over several atoms or lies between them. The spin density's absolute value adds up to 1.10 μB per formula unit, and the moments within atomic spheres, without their signs, to 0.84. The state that counts as parallel spins has a net moment of 1.00 μB per formula unit.", "By the formula's charges, its Bi has a partly filled s shell, so in the real crystal those ions may split into two valences, and have no moments. In our tests the lowest forms of BaBiO₃, SrBiO₃ and BiO₂ had two Bi sites and no moments."]}, "run_times": {"this_property": ["HSE06 single point with band energies (18 atoms, 18 k-points, bands at 3 k-points, spin-polarised): 2.2 min on 16 vCPUs (Intel Xeon)."]}}